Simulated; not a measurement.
{"formula": "Li4Ag4Au", "space_group": "I4/mmm", "property": "Bader charges", "method": {"name": "r²SCAN, with Bader's analysis of the density", "program": "our DFT code", "known_error": "In our tests on over 100 crystals, our DFT code's and VASP's mean charges of an element differed by 0.01 e in the median, and by about 0.3 e at most, in perchlorates, where our DFT code's match a calculation with all the electrons."}, "notes": ["A Bader charge is not an oxidation state: in a salt it's usually smaller, and in an alloy it also counts how the atoms share the space.", "Our own script averages the atoms' charges, and gives any maximum of the density on a bond between two like atoms of a non-metal or metalloid to those atoms.", "Electrons between the atoms, as in an electride, count as an atom's unless the density has a maximum there.", "The values leave out spin–orbit coupling."], "values": {"mean_charges_e": {"Li": 0.86, "Ag": -0.54, "Au": -1.28}, "mean_basin_volumes_Å3": {"Li": 3.6, "Ag": 24.7, "Au": 30.9}}, "structure": {"cell": {"a": 8.486, "c": 4}, "sites": [["Li", "8h", 0.338, 0.338, 0], ["Ag", "8i", 0.3298, 0, 0], ["Au", "2a", 0, 0, 0]], "relaxed_in": "r²SCAN", "starting_structure": "a calculated one from the Alexandria database"}, "ground_state": {"method": "r²SCAN", "program": "our DFT code", "energy_above_hull_meV_per_atom": 8, "magnetic_order": "none"}, "run_times": {"this_property": ["Our DFT code, r²SCAN single point with Bader charges (9 atoms, 648 k-points): 19 s on 4 vCPUs (Intel Xeon)."]}}